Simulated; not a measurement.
{"property": "binding energies and charge levels of a defect pair", "host": "zinc-blende CdTe", "formula": "CdTe", "space_group": "F-43m", "defect": "As on a site of Te next to P on a site of Te", "symbol": "As_Te–P_Te", "method": "The defects' values and the gaps are calculated by DFT, and not measured. The main ones are the hybrid HSE06's, with r²SCAN's beside them where those were obtained. The program is the DFT code (and for some runs version 0.2.0), a plane-wave PAW code, at 420 eV, with one mean-value k-point in each supercell. In every functional the cell is held at r²SCAN's lattice, and the host's sites and the distances between them are r²SCAN's. At each charge r²SCAN relaxed many starts in the small cell (sites, bonds made or broken, spins and random moves), and the best of those in the main cell. HSE06 then relaxed the best few at the charges that might be stable, with further starts where a carrier might settle on one atom. Charged cells have Kumagai and Oba's correction (Phys. Rev. B 89, 195205), by our own code, with the static permittivity. Band edges are the perfect crystal's in the same functional, a hybrid's from a coarse mesh plus r²SCAN's change to a fine one, and they aren't shifted to the measured gap. As a check of the size, r²SCAN's lowest structures were relaxed again in the large cell. There is no spin–orbit coupling, dispersion term or vibrational energy. Each run's spin is collinear and fixed. Open shells with no net spin were tried only on dangling bonds in a covalent crystal, or where some moments had turned over by themselves. Holes on separate anions were mostly tried only with parallel spins, so their net spin is undecided.", "known_error": "Against 60 measured levels of pairs, most of them in Si and none a deep one in an oxide, this method's HSE06 missed by 0.09 eV on average and by at most 0.42, so close levels or spins may be in the wrong order, and 14 of the 60 came out metastable or at or beyond a band's edge. Against 18 measured binding energies HSE06 missed by 0.21 eV on average and by at most 0.74, nearly always binding too strongly. Other functionals' values weren't checked against measurements. Levels in wide-gap oxides and nitrides are probably less sure, since they move with the share of exact exchange. The large cell moved about 95% of r²SCAN's levels and bindings by 0.09 eV or less, though it tends to move a layered host's further. Searching 61 defects again, with three times the random moves, found a lower state in HSE06 for 5 of them, by 0.2 to 0.5 eV, and at 7 of 183 stable charges.", "definitions": "The two parts are nearest neighbours of their kinds of site, and an interstitial lies beside its partner or on an atom beside it. A binding energy is the separate parts' energy less the pair's, so it's positive where they attract. At a fixed charge the parts share it in the cheapest way that their counted states allow, which may leave a hole (h⁺) or an electron (e⁻) to the crystal. At a given Fermi level each has its own stable charge, and electrons come and go at that level. A neutral defect is the lowest of its neutral state and its charged ones with their carriers given to the crystal, at the band's edge or self-trapped. Each charge has the lowest sites, shape and spin that were found for it, so a level may join states on unlike sites. Levels are thermodynamic. Stable charges, structures and unlabelled values are HSE06's. A level at or just beyond an edge is of a localised state, and may lie inside the real gap, above all where HSE06's is too narrow. Another functional's values are for the same charges, from its own valence band, and may lie outside its own gap. They're left out where no such state was obtained in it, or its lowest isn't counted. A state isn't counted if a carrier has over 30% of its weight spread on the far half of the atoms, so shallow, hydrogen-like levels are missing, and such a donor or acceptor shows as charged across the gap. Nor is one in which the host breaks down at an extreme charge, by joining its anions with more holes than the parts bring or by further atoms leaving their sites, though most that have a milder charge's shape do count, as do most pairs with v_O at +2. Such states weren't searched in full. A state's energy is its cell's less the perfect cell's, with its electrons exchanged at the valence band's top and no reservoir for its atoms. Its nearest atoms are in Å from its middle. An atom's moment is the spin in its share of the cell, which can be a neighbour's dangling bond's. A small v is a vacancy.", "notes_with_values_in_HSE06_unless_they_name_another_method": ["Some of these results are doubtful; see the notes after them."], "band_gap_eV": {"HSE06": 1.51, "r2SCAN": 1.17}, "binding_energies": {"at_fixed_charge": [{"reaction": "As_Te(+1) + P_Te(+1) → As_Te–P_Te(+2)", "binding_eV": {"HSE06": 0.88}}, {"reaction": "As_Te(0) + P_Te(+1) → As_Te–P_Te(+1)", "binding_eV": {"HSE06": 0.9}}, {"reaction": "As_Te(-1) + P_Te(-1) → As_Te–P_Te(-2)", "binding_eV": {"HSE06": -0.31, "r2SCAN": -0.31, "r2SCAN_in_the_large_cell": -0.3}}], "by_fermi_level_in_HSE06": [{"fermi_level": "the valence band's top", "reaction": "As_Te(+1) + P_Te(+1) → As_Te–P_Te(+2)", "binding_eV": {"HSE06": 0.88}}, {"fermi_level": "mid-gap", "reaction": "As_Te(-1) + P_Te(-1) → As_Te–P_Te(-2)", "binding_eV": {"HSE06": -0.31}}, {"fermi_level": "the conduction band's bottom", "reaction": "As_Te(-1) + P_Te(-1) → As_Te–P_Te(-2)", "binding_eV": {"HSE06": -0.31}}], "between_neutral_defects_in_HSE06": {"binding_eV": {"HSE06": 0.57}, "with_their_carriers_in_the_crystal": ["P_Te(-1)"]}}, "stable_charges_in_HSE06": [2, 1, -2], "charge_transition_levels": [{"transition": "(+2/+1)", "above_valence_band_eV": {"HSE06": 0.21, "r2SCAN": -0.13, "r2SCAN_in_the_large_cell": -0.15}, "below_conduction_band_in_HSE06_eV": 1.3}, {"transition": "(+1/-2)", "above_valence_band_eV": {"HSE06": 0.54, "r2SCAN": 0.22, "r2SCAN_in_the_large_cell": 0.22}, "below_conduction_band_in_HSE06_eV": 0.97}], "levels_of_metastable_charges_between": [{"transition": "(+1/0)", "above_valence_band_eV": {"HSE06": 0.6, "r2SCAN": 0.19}, "below_conduction_band_in_HSE06_eV": 0.91}, {"transition": "(0/-1)", "above_valence_band_eV": {"HSE06": 0.5, "r2SCAN": 0.11}, "below_conduction_band_in_HSE06_eV": 1.01}, {"transition": "(-1/-2)", "above_valence_band_eV": {"HSE06": 0.53, "r2SCAN": 0.36, "r2SCAN_in_the_large_cell": 0.33}, "below_conduction_band_in_HSE06_eV": 0.98}], "parts_alone": {"As_Te": {"stable_charges_in_HSE06": [1, -1], "charge_transition_levels": [{"transition": "(+1/-1)", "above_valence_band_eV": {"HSE06": 0.19}, "below_conduction_band_in_HSE06_eV": 1.32}], "levels_of_metastable_charges_between": [{"transition": "(+1/0)", "above_valence_band_eV": {"HSE06": 0.23}, "below_conduction_band_in_HSE06_eV": 1.28}, {"transition": "(0/-1)", "above_valence_band_eV": {"HSE06": 0.15}, "below_conduction_band_in_HSE06_eV": 1.36}]}, "P_Te": {"stable_charges_in_HSE06": [1, -1], "charge_transition_levels": [{"transition": "(+1/-1)", "above_valence_band_eV": {"HSE06": 0.13}, "below_conduction_band_in_HSE06_eV": 1.38}]}}, "states": [{"method": "HSE06", "charge": 4, "stable_for_fermi_levels_eV": null, "net_spin_μB": 0, "structure": "One As lies between the sites, with 1 P at 2.32 Å and 2 Te at 2.65 Å. One P lies 0.68 Å from a 4-fold site of Te, with 1 As at 2.32 Å and 3 Cd at 2.54 to 2.59 Å. A 4-fold site of Te is empty, 2.46 Å from the As and 4.11 Å from the P. Those two atoms are 2.32 Å apart. Of the host's other atoms, these have drawn apart: Te–Cd from 2.84 to 3.84 Å and Cd–Te from 2.84 to 3.84 Å.", "energy_eV": {"HSE06": 8358.242}, "of_which_Kumagai_Oba_correction_eV": 1.234}, {"method": "HSE06", "charge": 3, "stable_for_fermi_levels_eV": null, "net_spin_μB": 1, "structure": "One As lies between the sites, with 1 P at 2.28 Å, 1 Te at 2.63 Å and 1 Cd at 3.35 Å. One P lies 0.76 Å from a 4-fold site of Te, with 1 As at 2.28 Å and 3 Cd at 2.54 to 2.62 Å. A 4-fold site of Te is empty, 2.25 Å from the As and 4.01 Å from the P. Those two atoms are 2.28 Å apart. Of the host's other atoms, these have drawn apart: Te–Cd from 2.84 to 3.74 Å. Its largest moments, in μB, are 0.67 on As.", "energy_eV": {"HSE06": 8358.238}, "of_which_Kumagai_Oba_correction_eV": 0.662}, {"method": "HSE06", "charge": 2, "stable_for_fermi_levels_eV": [0.0, 0.21], "net_spin_μB": 0, "structure": "One As lies between the sites, with 1 P at 2.34 Å, 2 Cd at 2.65 to 2.85 Å and 1 Te at 2.68 Å. One P lies between the sites, with 1 As at 2.34 Å and 3 Cd at 2.50 to 2.61 Å. A 4-fold site of Te is empty, 1.96 Å from the As and 3.53 Å from the P. A 4-fold site of Te is empty, 3.58 Å from the As and 1.25 Å from the P. The two empty sites are 4.64 Å apart. Those two atoms are 2.34 Å apart.", "energy_eV": {"HSE06": 8358.208}, "of_which_Kumagai_Oba_correction_eV": 0.258, "nearest_atoms": ["As -0.91 -0.89 0.55", "P -0.02 0.83 -0.76", "Cd 2.37 0.36 -0.21", "Cd -1.11 0.07 -2.99", "Cd -1.14 3.01 0.14", "Cd -0.90 -3.49 0.01", "Te -2.92 -1.39 -1.16", "Cd -1.58 0.15 3.11", "Cd 2.51 3.71 -3.57", "Cd 2.52 -3.65 3.79", "Te -3.19 1.99 1.81"], "next_state_found": {"method": "HSE06", "higher_by_eV": {"HSE06": 0.08}, "net_spin_μB": 0, "structure": "One As lies between the sites, with 1 P at 2.34 Å and 3 Cd at 2.58 to 2.69 Å. One P lies between the sites, with 1 As at 2.34 Å, 1 Te at 2.54 Å and 2 Cd at 2.56 to 2.72 Å. A 4-fold site of Te is empty, 3.52 Å from the As and 2.03 Å from the P. A 4-fold site of Te is empty, 1.25 Å from the As and 3.58 Å from the P. The two empty sites are 4.64 Å apart. Those two atoms are 2.34 Å apart."}}, {"method": "HSE06", "charge": 1, "stable_for_fermi_levels_eV": [0.21, 0.54], "net_spin_μB": 1, "structure": "One As lies between the sites, with 1 P at 2.30 Å and 3 Cd at 2.69 to 2.94 Å. One P lies between the sites, with 1 As at 2.30 Å and 3 Cd at 2.56 to 2.60 Å. A 4-fold site of Te is empty, 1.34 Å from the As and 3.49 Å from the P. A 4-fold site of Te is empty, 3.55 Å from the As and 1.31 Å from the P. The two empty sites are 4.64 Å apart. Those two atoms are 2.30 Å apart. Its largest moments, in μB, are 0.55 on As and 0.16 on P.", "energy_eV": {"HSE06": 8358.419}, "of_which_Kumagai_Oba_correction_eV": 0.042, "nearest_atoms": ["As -0.37 -0.82 0.82", "P -0.24 0.80 -0.80", "Cd 2.18 0.22 -0.22", "Cd -1.30 -0.09 -3.00", "Cd -1.30 3.00 0.09", "Cd -1.38 0.17 3.11", "Cd -1.38 -3.12 -0.17", "Cd 2.33 -3.65 3.65", "Cd 2.33 3.66 -3.66", "Te -3.26 -1.69 -1.72", "Te -3.26 1.72 1.69"], "next_state_found": {"method": "HSE06", "higher_by_eV": {"HSE06": 0.49}, "net_spin_μB": 1, "structure": "One As lies between the sites, with 1 Te at 2.59 Å and 3 Cd at 2.72 to 3.29 Å. One Te lies between the sites, with 1 As at 2.59 Å and 3 Cd at 2.92 to 2.98 Å. One P lies on a 4-fold site of Te, with 4 Cd at 2.44 to 2.52 Å. A 4-fold site of Te is empty, 3.71 Å from the As, 1.14 Å from the Te and 4.78 Å from the P. A 4-fold site of Te is empty, 1.14 Å from the As, 3.58 Å from the Te and 4.77 Å from the P. The two empty sites are 4.64 Å apart. Its largest moments, in μB, are 0.69 on As."}}, {"method": "HSE06", "charge": 0, "stable_for_fermi_levels_eV": null, "net_spin_μB": 0, "structure": "One As lies between the sites, with 3 Cd at 2.66 to 2.67 Å and 1 Te at 2.68 Å. One P lies on a 4-fold site of Te, with 4 Cd at 2.47 to 2.52 Å. A 4-fold site of Te is empty, 1.05 Å from the As and 4.76 Å from the P. Those two atoms are 4.57 Å apart. Of the host's other atoms, these have drawn apart: Cd–Te from 2.84 to 4.38 Å.", "energy_eV": {"HSE06": 8359.018}, "of_which_Kumagai_Oba_correction_eV": 0}, {"method": "HSE06", "charge": -1, "stable_for_fermi_levels_eV": null, "net_spin_μB": 1, "structure": "One As lies on a 4-fold site of Te, with 4 Cd at 2.63 to 3.08 Å. One P lies on a 4-fold site of Te, with 4 Cd at 2.50 to 2.53 Å. Those two atoms are 4.63 Å apart. Its largest moments, in μB, are 0.61 on As.", "energy_eV": {"HSE06": 8359.522}, "of_which_Kumagai_Oba_correction_eV": 0.138}, {"method": "HSE06", "charge": -2, "stable_for_fermi_levels_eV": [0.54, 1.51], "net_spin_μB": 0, "structure": "One As lies on a 4-fold site of Te, with 4 Cd at 2.58 to 2.62 Å. One P lies on a 4-fold site of Te, with 4 Cd at 2.50 to 2.54 Å. Those two atoms are 4.52 Å apart.", "energy_eV": {"HSE06": 8360.052}, "of_which_Kumagai_Oba_correction_eV": 0.463, "nearest_atoms": ["As 0.01 1.60 -1.60", "P -0.01 -1.60 1.60", "Cd 1.43 -3.05 3.05", "Cd -1.49 -3.04 0.17", "Cd -1.49 -0.17 3.04", "Cd 1.24 -0.04 0.04", "Cd 1.47 3.10 -3.10", "Cd -1.52 3.10 -0.16", "Cd -1.52 0.16 -3.10"]}], "search": {"charges_tried": [-4, -3, -2, -1, 0, 1, 2, 3, 4, 5, 6], "r2SCAN_relaxations_in_the_small_cell": 576, "r2SCAN_relaxations_in_the_main_cell": 61, "HSE06_relaxations": 34}, "host_crystal": {"lattice": "relaxed in r²SCAN", "primitive_cell_Å": ["3.2787 -3.2787 0.0000", "-3.2787 0.0000 -3.2787", "3.2787 3.2787 0.0000"], "atoms_Å": ["Cd 0.0000 0.0000 0.0000", "Te 1.6394 -1.6394 -1.6393"], "static_permittivity_in_r2SCAN_xx_yy_zz": [10.7, 10.7, 10.7], "supercells": {"small": {"atoms": 64, "nearest_image_Å": 13.1}, "main": {"atoms": 216, "nearest_image_Å": 19.7, "matrix": [[-3, -6, -3], [-3, 0, 3], [-3, 0, -3]], "k_point": [0.23, -0.23, -0.25]}, "large": {"atoms": 304, "nearest_image_Å": 24.1}}}, "notes_on_the_results": {"notes_with_values_in_HSE06_unless_they_name_another_method": ["For As_Te–P_Te(+1), 1 of 8 relaxations in HSE06 gave no result, so a lower state may be missing.", "As_Te(+1) has more of the host's atoms off their sites than at -1, so its further carriers may be held by the rearranged host as much as by the defect.", "P_Te(+1) has more of the host's atoms off their sites than at -1, so its further carriers may be held by the rearranged host as much as by the defect.", "For P_Te(0), 4 of 4 relaxations in HSE06 gave no result, so a lower state may be missing."]}, "run_times": ["search of many r²SCAN relaxations, four at a time, in the small cell, 15 runs (64 atoms): 1,163 to 7,255 s each on 16 vCPUs (AMD EPYC).", "r²SCAN relaxation, in the main cell, 62 runs: 7 to 51 s each on one H100.", "HSE06 band edges, in the primitive cell (2 atoms): 16 s on 32 vCPUs (AMD EPYC).", "r²SCAN band edges, in the primitive cell, 2 runs (2 atoms): 8 to 29 s each on 32 vCPUs (AMD EPYC).", "HSE06 relaxation, in the main cell, 34 runs: 29 to 278 s each on one H100.", "HSE06 relaxation, in the main cell, which ended unfinished: 233 s on 16 vCPUs (AMD EPYC).", "HSE06 run in the DFT code that was repeated with more memory, which ended unfinished: 1,456 s on 60 vCPUs (Intel Xeon).", "r²SCAN relaxation, in the large cell, 7 runs: 12 to 69 s each on one H100."]}